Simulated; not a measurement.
{"formula": "K3Li2NbF9", "space_group": "P-3m1", "property": "refractive index and optical absorption", "method": {"name": "r²SCAN by independent particles, moved to HSE06's gap, without excitons, local fields, phonons or spin–orbit coupling", "program": "dft", "known_error": "We have no test on magnets, and in our tests on 54 other crystals with direct gaps over 1.2 eV, it missed the refractive index measured below the gap by 3% on average."}, "notes": ["The onsets share the error of HSE06's gap. In our one test on a magnet of a 4d or 5d metal HSE06's gap was about 2 eV wider than the measured one, and in 44 magnetic insulators of 3d metals it missed by 0.7 eV on average.", "The remaining notes are on the crystal's structure and ground state.", "r²SCAN can choose the wrong magnetic order, or give one to a crystal that really has none."], "caution": "Some of these results are doubtful; see the notes after them.", "structure": {"cell": {"a": 5.766, "c": 7.131}, "sites": [["K", "1a", 0, 0, 0], ["K", "2d", "1/3", "2/3", 0.2887], ["Li", "2d", "1/3", "2/3", 0.8778], ["Nb", "1b", 0, 0, 0.5], ["F", "3e", 0.5, 0, 0], ["F", "6i", 0.1664, 0.8336, 0.6503]], "relaxed_in": "r²SCAN", "starting_structure": "a calculated one from the Alexandria database"}, "values": {"refractive_index_at_long_wavelengths": 1.48, "electronic_permittivity": 2.18, "refractive_index_at_589_nm": 1.49, "refractive_index_at_589_nm_by_polarisation": {"across c": 1.5, "along c": 1.49}, "birefringence_at_long_wavelengths": 0.005, "birefringence_at_589_nm": 0.009, "abbe_number": null, "onset_of_direct_absorption_at_1_per_μm_eV": 2.34, "onset_above_band_gap_eV": 0.04, "onset_of_direct_absorption_at_10_per_μm_eV": 8.2, "direct_absorption_at_589_nm_per_μm": 0, "efficiency_of_an_ideal_solar_cell_0.5_μm_thick_by_direct_absorption_percent": 2.6}, "ground_state": {"method": "r²SCAN", "program": "dft", "energy_above_hull_meV_per_atom": 42, "magnetic_order": "ferromagnetic", "kind_of_order_is_decided_in_this_method": false}, "notes_on_the_results": {"notes": ["Every transition is moved up by 1.52 eV, which makes the least direct gap 2.34 eV, as in HSE06. The band gap in HSE06 is 2.30 eV, and without phonons nothing is absorbed between the two.", "The transition across r²SCAN's least direct gap, at L, is forbidden or nearly so: its Kane energy 2|p|²/m is under 0.01 eV. No transition at that point up to 3.0 eV higher has a mean Kane energy of 1 eV.", "Some polarisation reaches 1 per μm at 2.34 eV, but from 2.46 to 6.27 eV none does, and only at 6.34 eV do they all. By axis, it is first reached at 2.34 eV across c and 6.28 eV along c. In between, the strongest absorption falls back to 0.00 per μm, at 2.62 eV.", "Up to 9 eV, the mean ε₂, smoothed by 0.1 eV, has peaks of 0.17 at 6.4 eV, 1.8 at 8.6 eV and 2.0 at 8.9 eV.", "The mean index doesn't rise from 656 nm to 486, where it is 1.49 and 1.46, so it has no Abbe number.", "Sunlight (AM1.5G) offers 9.0 mA/cm² above the band gap of 2.30 eV, of which a film 500 nm thick on a mirror, with no reflection at its front, absorbs 1.4. With only the radiative loss of a perfect absorber with that gap, a film's efficiency would be 2.6%. That is as uncertain as the absorption near the edge.", "The shift exceeds the gap that it corrects, so the strength of the absorption near the edge is uncertain. Where that absorption is strong, the index is uncertain too, even at long wavelengths. In a magnet one shift for all transitions is crude, and those within an ion's own shell, which colour many such crystals, are missing.", "A weaker band lies below the main absorption, and the onset at 1 per μm may be either's.", "The remaining notes are on the crystal's structure and ground state.", "The magnetic order is undecided, since the lowest states are too close to rank with confidence.", "Without a U, the gap in r²SCAN of a compound with moments on an open d shell can be several times too narrow."]}, "run_times": {"this_property": ["HSE06 single point with band energies (15 atoms, 36 k-points, bands at 3 k-points, spin-polarised): 37 s on 16 vCPUs (Intel Xeon).", "r²SCAN single point with independent-particle optics (15 atoms, 288 k-points, 105 bands, k·p interpolation between the k-points, spin-polarised): 12 s on 16 vCPUs (AMD EPYC).", "r²SCAN single point with independent-particle optics (15 atoms, 288 k-points, 1 k-point for the optics, 25 empty bands, spin-polarised): 15 s on 16 vCPUs (AMD EPYC).", "Together these used 17 vCPU-minutes."]}}